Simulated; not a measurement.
{"formula": "GeS", "space_group": "P2_12_12_1", "property": "dielectric response", "method": {"name": "r²SCAN perturbation theory, at 0 K", "program": "dft", "known_error": "In our tests against measurements, in r²SCAN, electronic permittivities of main-group and closed-shell compounds were typically 4% too high (65 crystals), and static ones under 20 were 4% off (85, mostly measured at room temperature)."}, "notes": ["In our tests on crystals that have gaps under 1.5 eV and no Pb or Bi, the electronic permittivity was up to 40% off.", "The indices and the reflectance, at normal incidence, hold well below the gap and above the vibrations, and the polarisability is by Clausius and Mossotti's relation. A single permittivity is a mean over directions, and the single index and the reflectance follow from the mean electronic permittivity. The principal indices are listed lowest first, and the birefringence is their spread.", "Tensors have x along a and y in the plane of a and b, and a Born tensor is that of the atom at its site's listed position, with a row for each direction of the field. An element's sites are numbered in the structure's order.", "The listed frequencies are harmonic, at Γ and transverse, with each degenerate set given once. Stability away from Γ wasn't calculated.", "The remaining notes are on the crystal's structure and ground state.", "The gap in r²SCAN is typically 20 to 30% too narrow, by our tests."], "caution": "Some of these results are doubtful; see the notes after them.", "structure": {"cell": {"a": 5.689, "b": 5.739, "c": 11.359}, "sites": [["Ge", "4a", 0.2309, 0.1453, 0.2509], ["Ge", "4a", 0.2343, 0.4844, 0.971], ["S", "4a", 0.1846, 0.5803, 0.2615], ["S", "4a", 0.1886, 0.8989, 0.544]], "relaxed_in": "r²SCAN", "starting_structure": "a calculated one from the Alexandria database"}, "values": {"static_permittivity": 17.2, "electronic_permittivity": 9.06, "ionic_permittivity": 8.13, "refractive_index": 3.01, "principal_refractive_indices": [2.976, 3.023, 3.029], "birefringence": 0.053, "reflectance_below_the_gap": 0.251, "electronic_polarisability_Å3_per_formula_unit": 8.06, "static_permittivity_tensor": [[16.6, 0, 0], [0, 18.0, 0], [0, 0, 16.9]], "electronic_permittivity_tensor": [[9.14, 0, 0], [0, 8.86, 0], [0, 0, 9.18]], "born_charges_e": [{"site": "Ge1", "mean": 2.45, "tensor": [[2.48, -0.01, -0.69], [0.51, 2.81, 0.24], [-0.25, 0.7, 2.08]]}, {"site": "Ge2", "mean": 2.44, "tensor": [[2.8, -0.11, -0.37], [0.38, 1.62, -0.28], [-0.1, -0.72, 2.9]]}, {"site": "S1", "mean": -2.67, "tensor": [[-2.52, 0.65, -0.77], [0.77, -2.91, -0.11], [-0.54, -0.13, -2.58]]}, {"site": "S2", "mean": -2.22, "tensor": [[-2.76, 0.86, -0.72], [0.53, -1.51, -0.22], [-0.25, -0.86, -2.39]]}], "infrared_active_frequencies_cm-1": [58, 62, 73, 75, 88, 94, 94, 102, 107, 107, 112, 123, 124, 131, 132, 179, 210, 211, 227, 229, 237, 247, 254, 259, 262, 264, 265, 274, 285, 299, 303, 307, 316], "permittivity_that_each_adds": [0.48, 0.03, 0.02, 0.06, 0.02, 0.01, 0.0, 0.04, 0.09, 1.28, 0.22, 0.04, 0.38, 0.11, 0.03, 1.19, 0.73, 0.79, 0.51, 0.0, 0.04, 0.0, 0.01, 0.06, 0.0, 0.69, 0.35, 0.0, 0.47, 0.01, 0.31, 0.06, 0.09], "other_optical_frequencies_cm-1": [33, 44, 77, 90, 106, 122, 160, 213, 230, 251, 266, 276], "highest_polar_longitudinal_frequency_cm-1": 333}, "measured": ["Measured on GeS (Pnma): electronic permittivity 14.8 (along c).", "Measured on GeS (Pnma): refractive index 3.267 (at 589 nm).", "Measured on GeS (Pnma): static permittivity 25.1 (along c)."], "ground_state": {"method": "r²SCAN", "program": "dft", "energy_above_hull_meV_per_atom": 95, "magnetic_order": "none"}, "notes_on_the_results": {"notes": ["The k-mesh may be coarse for the vibrations. It wasn't refined further, since a small error in their forces would change the static permittivity by under 4%.", "The least direct gap is only 1.42 eV in r²SCAN, whose gaps are usually too narrow, so the electronic permittivity and the figures that grow with it may be too large. In our tests r²SCAN's ε∞ was 7% above measurement in GaAs, but 29% in Cu₂O, whose band edge has d states.", "Of the 8.13 that the ions add to the mean permittivity, 1.28 comes from the vibration at 107 cm⁻¹ (kinetic energy 75% Ge and 25% S), 1.19 from that at 179 cm⁻¹ (64% S and 36% Ge) and 0.79 from that at 211 cm⁻¹ (89% S and 11% Ge). The lowest vibration that adds 0.1 or more is at 58 cm⁻¹ (74% Ge and 26% S), and adds 0.48. The polar vibrations' mean frequency, weighted by what each adds and taken over inverse squares, is 134 cm⁻¹.", "The lowest optical vibration's kinetic energy is 68% Ge and 32% S, and the highest one's 73% S and 27% Ge.", "In this method a strain lowers the structure's energy, so it is mechanically unstable, and these values are for it undistorted.", "The remaining notes are on the crystal's structure and ground state.", "Another structure of this formula, a measured one (COD 2107064) in space group Pnma, whose strongest bonds, judged by their lengths, form layers, lies 51 meV per atom below the crystal."]}, "run_times": {"this_property": ["r²SCAN DFPT Γ-point phonons, permittivity and Born charges with their ground state (16 atoms, 64 k-points, further k-points of its own for the field's response): 3.5 min on 16 vCPUs (Intel Xeon)."]}}